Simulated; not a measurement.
{"formula": "PbFe12O19", "space_group": "P6_3/mmc", "property": "relaxed structure and ground state", "method": {"name": "r²SCAN+U (U = 2.5 eV on Fe)", "program": "dft", "spin_orbit_shift_from": {"band gap": "r²SCAN+U+SOC", "formation energy": "r²SCAN+U+SOC"}, "in_general": "The crystal is relaxed with density functional theory in a plane-wave PAW code, using r²SCAN+U, with spin. That is r²SCAN, a meta-GGA functional, with Dudarev's U of 1.4 eV on Ti, 1 eV on V, 1 eV on Cr, 1.7 eV on Mn, 2.5 eV on Fe, 2.3 eV on Co, 2.4 eV on Ni, 2.7 eV on Mo and 3 eV on W. DFT starts from a learned potential's guess (PET-MAD or PET-OMat) where that lies near the starting structure, and from the starting structure too where the guess goes far. A few collinear magnetic orders are tried wherever a moment survives, and the relaxation keeps the starting symmetry unless such an order, or an order of the orbitals, lowers it. All this is at 0 K, for perfectly ordered crystals, without zero-point energy, spin–orbit coupling or long-range dispersion forces. Each U acts on the metal's d orbitals, made orthogonal to its neighbours' orbitals. Shinagawa et al. fitted the values to oxides' enthalpies and cathodes' voltages (2026, arXiv:2611.35542), and we refitted V's and Fe's to measured enthalpies, since theirs act on other orbitals and are too strong on these. With a U the d electrons can settle in several states. So where a magnetic ion's electrons have a choice of orbitals, or a magnet has little or no gap, the DFT code searches for the lowest state within the cell. Where its orbitals have less symmetry than the crystal, the atoms are free to follow. Bonding puts some charge into orbitals that are formally empty, most often under 0.4 of an electron for each orbital and spin, but up to about 0.75 in those that point at the anions around trivalent or tetravalent Mn or Ni. So a d shell's printed occupations add up to more than its ion's count, by about 0.3 for a divalent ion in an oxide, 1 for a trivalent one, 2 for a tetravalent one, and 2 to 4.5 where it is formally empty.", "caveats": ["The reference energies of O₂, F₂, Cl₂ and each metal with a U, and most values of U, were fitted to measured formation enthalpies, which may have included this crystal's.", "Iron's U was chosen here to suit measured enthalpies, one measured voltage and the measured band gap of Fe₂O₃."]}, "values": {"volume_Å3_per_atom": 10.88, "density_g_per_cm3": 5.63, "formation_energy_eV_per_atom": -1.661, "band_gap_eV": 1.88, "least_direct_gap_eV": 2.18, "formation_energy_with_spin_orbit_eV_per_atom": -1.65, "band_gap_with_spin_orbit_eV": 1.88, "magnetic_order": "ferrimagnetic", "net_spin_moment_μB_per_formula_unit": 20.0, "largest_atomic_spin_moment_μB": 3.96}, "structure": {"cell": {"a": 5.906, "c": 23.056}, "sites": [["Pb", "2c", "1/3", "2/3", 0.25], ["Fe", "2a", 0, 0, 0], ["Fe", "2b", 0, 0, 0.25], ["Fe", "4f", "1/3", "2/3", 0.5272], ["Fe", "4f", "1/3", "2/3", 0.6909], ["Fe", "12k", 0.1687, 0.3374, 0.1091], ["O", "4e", 0, 0, 0.152], ["O", "4f", "1/3", "2/3", 0.0552], ["O", "6h", 0.8178, 0.6356, 0.25], ["O", "12k", 0.1568, 0.3136, 0.5525], ["O", "12k", 0.4966, 0.9932, 0.1507]], "relaxed_in": "r²SCAN+U (U = 2.5 eV on Fe)", "starting_structure": "a calculated one from the Materials Project", "before_relaxation": {"space_group": "P6_3/mmc", "cell": {"a": 5.966, "c": 23.222}, "sites": [["Pb", "2c", "1/3", "2/3", 0.25], ["Fe", "2a", 0, 0, 0], ["Fe", "2b", 0, 0, 0.25], ["Fe", "4f", "1/3", "2/3", 0.5269], ["Fe", "4f", "1/3", "2/3", 0.6909], ["Fe", "12k", 0.1678, 0.3356, 0.1085], ["O", "4e", 0, 0, 0.1522], ["O", "4f", "1/3", "2/3", 0.0562], ["O", "6h", 0.8174, 0.6348, 0.25], ["O", "12k", 0.1518, 0.3036, 0.5505], ["O", "12k", 0.4976, 0.9952, 0.1498]]}}, "notes_on_the_results": {"notes": ["Relaxed PbFe₁₂O₁₉: space group P6_3/mmc, 64 atoms in the primitive cell, 10.88 Å³ per atom, 5.63 g/cm³", "Neighbours: Pb has 12 O (6 at 2.83 and 6 at 2.96 Å) [PbO₁₂ anticuboctahedron]. Fe1, Fe4 and Fe5 have 6 O at 1.93 to 2.12 Å [FeO₆ octahedron, angles 81 to 100°]. Fe2 has 5 O (3 at 1.86 and 2 at 2.26 Å) [FeO₅ trigonal bipyramid]. Fe3 has 4 O at 1.90 Å [FeO₄ tetrahedron]. O1 has 4 Fe (3 at 1.99 and 1 at 2.26 Å). O2 and O4 have 4 Fe at 1.90 to 2.12 Å. O3 has 3 Fe (1 at 1.86 and 2 at 2.06 Å) and 2 Pb at 2.96 Å. O5 has 3 Fe (2 at 1.93 and 1 at 1.97 Å) and 1 Pb at 2.83 Å. The shortest Fe–Fe distance is 2.72 Å and Pb–Fe 3.41 Å.", "Formation energy: −1.661 eV per atom, from fcc Pb (space group Fm-3m), Fe's fitted energy and O₂'s fitted energy.", "Magnetism: ferrimagnetic, with a net moment of 20.00 μB per formula unit (μ₀M = 0.669 T). Spins are parallel out to 3.05 Å, and opposed in all of the Fe1–Fe3 pairs at 3.47 Å and in all of the Fe4–Fe5 pairs at 3.50 Å. The moments within atomic spheres, whose radii are about 0.4 of each atom's shortest bond and so grow with it, are Fe1 3.96, Fe2 3.75, Fe3 −3.75, Fe4 −3.90, Fe5 3.89, O1 0.38, O2 0.09, O4 0.09, O5 0.18 μB.", "This is the lowest state found from 88 collinear starts. On the structure relaxed from parallel spins, rougher runs with fewer k-points give the states these energies in meV per Fe, by the share of pairs that are opposed: this order (none of Fe4–Fe4 at 2.74 Å, none of Fe1–Fe5 at 3.07 Å, all of Fe1–Fe3 at 3.50 Å, all of Fe4–Fe5 at 3.52 Å, none of Fe2–Fe5 at 3.69 Å and all of Fe2–Fe4 at 3.70 Å), −223; all of Fe4–Fe4 at 2.74 Å, none of Fe1–Fe5 at 3.07 Å, all of Fe1–Fe3 at 3.50 Å, all of Fe4–Fe5 at 3.52 Å, half of Fe2–Fe5 at 3.69 Å and half of Fe2–Fe4 at 3.70 Å, −206; none of Fe4–Fe4 at 2.74 Å, none of Fe1–Fe5 at 3.07 Å, all of Fe1–Fe3 at 3.50 Å, half of Fe4–Fe5 at 3.52 Å, half of Fe2–Fe5 at 3.69 Å and all of Fe2–Fe4 at 3.70 Å, −195; parallel, 0. With each relaxed and with the full k-points, this state lies 233 meV per Fe below parallel spins. The list leaves out further states, from −193 up.", "Occupations of the d shells' natural orbitals, out of 1 for each spin, with U = 2.5 eV on Fe: Fe1, majority 1.00 × 3, 0.99 × 2 and minority 0.28 × 2, 0.09 × 3; Fe2, majority 1.00 × 2, 0.99 × 3 and minority 0.23 × 2, 0.18, 0.12 × 2; Fe3, majority 0.99 × 5 and minority 0.21 × 3, 0.13 × 2; Fe4, majority 1.00, 0.99 × 2, 0.98 × 2 and minority 0.27 × 2, 0.10, 0.09 × 2. Other sites are left out.", "Band gap (r²SCAN+U): 1.88 eV, from the top of the valence bands at a point near k = (0.07, 0, 0) in the majority spin to the bottom of the conduction bands at Γ in the other. At their nearest, the two edges' k-points lie 0.08 Å⁻¹ apart. The least direct gap within one spin is 2.18 eV, at Γ. Here k is in the reciprocal axes of the conventional cell.", "Band gap in r²SCAN+U, with spin–orbit coupling: 1.88 eV, against 1.88 eV without it.", "Spin moments in μB with the coupling (and without it, on the same k-mesh), given without their signs, and started from the ground state's own along c: Fe 3.74 to 3.95 (3.75 to 3.96), O 0.02 to 0.38 (0.02 to 0.38), net 19.99 (20.00) per formula unit. Orbital moments aren't counted.", "In r²SCAN+U the coupling raises the formation energy by 0.011 eV per atom, to −1.650."]}, "run_times": {"this_calculation": ["The learned potential PET-OMat, first guess at the structure, which DFT may not use (64 atoms): 9 s on 4 vCPUs (Intel Xeon).", "r²SCAN+U single point, 90 runs (spin-polarised): from 10 s (64 atoms, 16 k-points, light settings) to 99 s (128 atoms, 16 k-points, light settings) on 16 vCPUs, summing to 32 min.", "r²SCAN+U single point (64 atoms, 16 k-points, light settings): 15 s on 4 vCPUs (AMD EPYC).", "r²SCAN+U relaxation, 5 runs (64 atoms, spin-polarised): from 31 s (16 k-points, 6 steps) to 68 s (98 k-points, 2 steps) on 16 vCPUs, summing to 4.3 min.", "r²SCAN+U single point (64 atoms, 16 k-points, spin-polarised): 99 s on 16 vCPUs (AMD EPYC).", "r²SCAN+U single point with band energies, 3 runs (64 atoms, 98 k-points, spin-polarised): from 47 s (bands at 3 k-points) to 74 s (bands at 27 k-points) on 16 vCPUs (AMD EPYC), summing to 2.9 min.", "r²SCAN+U+SOC single point with band energies (64 atoms, 16 k-points, bands at 14 k-points): 28 min on 32 vCPUs (Intel Xeon).", "Together these used 26 vCPU-hours."]}}